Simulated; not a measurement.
{"formula": "BaLa5Zn4", "space_group": "P4/mmm", "property": "a calculation that gave no result", "of": {"calculation": "the spins' linear response", "settings": {"transition": "Curie", "functional": "r2SCAN"}}, "method": {"name": "the spins' linear response, for the crystal as relaxed in r²SCAN", "program": "dft"}, "caution": "The crystal's structure or ground state is in some doubt; see the notes after the results.", "structure": {"cell": {"a": 3.81, "c": 21.323}, "sites": [["Ba", "1a", 0, 0, 0], ["La", "1d", 0.5, 0.5, 0.5], ["La", "2h", 0.5, 0.5, 0.1619], ["La", "2h", 0.5, 0.5, 0.3264], ["Zn", "2g", 0, 0, 0.2403], ["Zn", "2g", 0, 0, 0.4128]], "relaxed_in": "r²SCAN", "starting_structure": "a calculated one from the Alexandria database"}, "ground_state": {"method": "r²SCAN", "program": "dft", "energy_above_hull_meV_per_atom": 39, "magnetic_order": "ferromagnetic", "kind_of_order_is_decided_in_this_method": false}, "notes_on_the_results": {"notes": ["The calculation in r²SCAN gave no ordering temperature. The response couldn't be completed, as happens where a moment dies on the finer mesh or the state is unstable, so there are no values.", "The remaining notes are on the crystal's structure and ground state.", "The magnetic order is undecided, since the lowest states are too close to rank with confidence. DFT often gives a metal weak moments that the real one lacks, so this one's may not be real."]}, "run_times": {"this_calculation": ["r²SCAN single point (10 atoms, 50 k-points, spin-polarised, light settings): 36 s on 4 vCPUs (AMD EPYC).", "r²SCAN single point with exchange couplings, stopped by an error (10 atoms, 507 k-points, spin-polarised): 5.2 min on 16 vCPUs (AMD EPYC).", "Together these used 86 vCPU-minutes."]}}